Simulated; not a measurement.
{"material": "amorphous Sb₃₀Ge₂₆Se₄₄", "family": "selector and phase-change alloys", "design": {"base": "Se", "second": "Sb", "second_percent": 30, "third": "Ge", "third_percent": 26, "fourth": null, "fourth_percent": 0}, "nominal_atomic_percent": {"Ge": 26.0, "Sb": 30.0, "Se": 44.0}, "method": "One cell of this glass, which learned potentials quenched from the melt and DFT then relaxed. One cell's values scatter about the glass's. The melts were cooled under a load, which was chosen to bring six trial glasses near their measured densities. So fast a quench leaves more disorder than a real glass has, and the composition may really crystallise or unmix. VASP then calculated the cells in r²SCAN+rVV10 at one k-point, without spin. A cell counts as relaxed if no force is over 0.15 eV/Å. A learned potential proposes how the ions follow a strain or a field, and directions in which it slides are pinned. That can leave one cell's modulus a fifth too high. The moduli are Voigt's averages, an upper bound. Neighbours are counted within 0.4 Å of the sum of their covalent radii but not across four-membered rings, and their means are over the atoms. The mean bond length averages each kind of bond's median. The formation energy is from the elements' crystals and molecules, whose runs had their own cutoff and k-meshes, with no correction. The electrons' responses are plain r²SCAN's. The spectrum is of independent electrons on a finer mesh, with the empty bands raised by HSE06's shift. Tauc's line is fitted where α is 100,000 to 400,000 per cm. The index is at 1550 nm, from that spectrum alone. The index leaves out the defects' absorption, below the Tauc gap or under 0.25 eV in r²SCAN. A nearly gapless cell's index can be a fifth from the others'.", "check_against_measurements": {"summary": "Against measurements on chalcogenide films and glasses, this method's mean error, and its root-mean-square error in a change, were: density 3% low and 4% (32 cases, and 1 with no value); Young's modulus 14% low and 20% (32 cases); index 7% high and 11% (18 cases); dielectric constant κ 4% high and 24% (8 cases, and 2 with no value); Tauc gap 22% low and 29% (27 cases). Over amorphous materials of all sorts, they were 1% high and 2% for 50 bond lengths, and 1% high and 13% for 53 coordination numbers. Between like materials the Tauc gap did no better than predicting no change. There were too few cases to judge dielectric constant κ. No formation energy or thermal conductivity was compared.", "properties": {"density": {"bar": "met", "least_change_taken_as_resolved": "10%"}, "Young's modulus": {"bar": "missed, with an error in a change of 20%, against a bar of 13% and 44% for predicting no change", "least_change_taken_as_resolved": "22%"}, "refractive index": {"bar": "missed, with an error in a change of 11%, against a bar of 3.5% and 22% for predicting no change", "least_change_taken_as_resolved": "13%"}, "mean bond length": {"bar": "missed, with an error in a change of 2.7% among films, against a bar of 2% and 22% for predicting no change", "least_change_taken_as_resolved": "4%"}, "mean coordination number": {"bar": "missed, with an error in a change of 13% (15% among films), against a bar of 10% and 69% for predicting no change", "least_change_taken_as_resolved": "17%"}}, "failed": {"Tauc gap, between like materials": "an error in a change of 29%, against a bar of 9% and 24% for predicting no change"}}, "atoms_in_the_cell": {"Ge": 26, "Sb": 30, "Se": 44}, "density_g_per_cm3": 5.169, "youngs_modulus_gpa": 25.008, "mean_coordination": 2.9, "mean_bond_length_angstrom": 2.593, "formation_energy_ev_per_atom": -0.077, "bulk_modulus_gpa": 21.589, "shear_modulus_gpa": 9.568, "failures": [], "structure_from_the_learned_potential": {"cubic_cell_side_angstrom": 14.18, "positions_angstrom": {"Ge": [[9.558, 6.127, 2.841], [6.508, 0.064, 9.406], [13.304, 4.977, 4.478], [5.204, 7.286, 12.312], [14.002, 4.004, 7.772], [7.205, 7.528, 5.904], [1.364, 8.022, 13.186], [3.489, 4.12, 13.929], [1.004, 13.889, 11.818], [12.058, 11.104, 12.424], [8.668, 5.611, 6.494], [4.737, 0.159, 12.619], [11.731, 9.934, 1.681], [1.58, 5.139, 4.988], [0.153, 6.995, 10.204], [13.468, 4.102, 0.118], [6.918, 10.007, 12.767], [8.953, 0.495, 9.787], [10.843, 1.721, 12.446], [0.463, 0.872, 3.344], [8.802, 13.101, 11.743], [12.02, 6.542, 2.996], [11.244, 3.049, 0.35], [14.059, 2.843, 10.037], [7.004, 13.614, 13.403], [5.115, 6.437, 5.09]], "Sb": [[11.059, 6.244, 7.664], [6.876, 3.053, 1.629], [3.135, 9.629, 0.466], [5.582, 5.182, 10.686], [13.263, 13.811, 1.336], [10.021, 4.387, 9.756], [9.843, 11.161, 4.636], [6.007, 8.822, 2.094], [1.018, 11.331, 4.05], [5.138, 3.647, 7.645], [0.942, 12.974, 7.621], [12.374, 8.524, 11.172], [0.093, 3.39, 2.57], [2.693, 7.298, 6.017], [13.671, 1.069, 5.848], [11.732, 12.715, 8.001], [0.44, 10.15, 7.049], [11.927, 3.43, 6.136], [4.126, 13.537, 2.12], [2.135, 10.996, 9.353], [9.068, 4.677, 0.55], [0.509, 4.818, 11.766], [8.499, 0.093, 6.294], [10.154, 8.413, 9.332], [14.099, 6.714, 7.603], [6.169, 11.124, 7.336], [3.069, 12.598, 5.636], [2.503, 8.923, 3.394], [10.83, 6.903, 13.023], [8.461, 8.526, 3.702]], "Se": [[12.97, 6.469, 0.728], [1.596, 1.189, 10.019], [6.506, 11.546, 0.369], [10.733, 13.557, 13.139], [4.773, 9.973, 4.094], [5.001, 1.48, 10.642], [2.837, 0.804, 3.923], [11.696, 13.451, 5.515], [12.011, 1.618, 10.235], [13.871, 12.078, 10.964], [5.174, 4.033, 5.126], [3.229, 4.163, 11.435], [5.619, 12.025, 9.714], [1.779, 3.258, 6.532], [9.035, 12.244, 7.883], [11.517, 1.465, 2.156], [7.747, 0.625, 1.136], [5.401, 6.369, 2.709], [4.567, 6.079, 8.415], [7.091, 8.738, 7.957], [10.73, 11.972, 2.352], [5.918, 4.066, 13.627], [9.09, 4.427, 4.46], [13.483, 10.476, 0.199], [8.754, 6.505, 10.711], [2.132, 8.175, 10.788], [11.843, 4.751, 11.733], [7.83, 3.759, 7.815], [3.645, 10.198, 7.233], [0.096, 1.11, 13.526], [12.038, 10.17, 7.56], [5.984, 0.422, 7.056], [9.919, 8.83, 0.759], [3.036, 12.656, 12.231], [8.806, 10.676, 11.511], [3.754, 1.262, 0.342], [12.6, 8.786, 3.628], [4.977, 9.499, 11.454], [3.519, 6.85, 13.996], [7.22, 7.755, 13.574], [7.796, 12.725, 4.306], [8.637, 2.238, 11.709], [2.016, 12.112, 1.54], [2.373, 4.555, 2.812]]}}, "structure_relaxed_by_dft": {"cubic_cell_side_angstrom": 14.255, "positions_angstrom": {"Ge": [[9.353, 6.109, 2.884], [6.497, 0.117, 9.46], [13.316, 4.887, 4.29], [5.298, 7.39, 12.327], [14.18, 3.981, 7.809], [7.18, 7.635, 6.178], [1.437, 8.007, 13.454], [3.543, 4.262, 13.811], [0.966, 13.878, 11.887], [12.143, 11.029, 12.476], [8.621, 5.629, 6.621], [4.736, 0.172, 12.701], [11.806, 9.905, 1.755], [1.469, 5.181, 4.907], [0.21, 6.884, 10.496], [13.294, 4.124, 14.248], [6.955, 10.109, 12.779], [8.944, 0.587, 9.829], [10.922, 1.72, 12.449], [0.458, 0.886, 3.33], [8.802, 13.223, 11.763], [11.876, 6.477, 2.948], [11.224, 2.856, 0.432], [14.158, 2.807, 10.101], [6.992, 13.678, 13.443], [5.064, 6.567, 5.292]], "Sb": [[11.08, 6.388, 7.562], [6.812, 3.094, 1.522], [3.201, 9.764, 0.39], [5.815, 5.339, 10.691], [13.33, 13.766, 1.358], [10.104, 4.46, 9.769], [9.794, 11.358, 4.778], [6.472, 8.871, 2.362], [1.162, 11.273, 3.814], [5.09, 3.728, 7.725], [1.062, 12.992, 7.559], [12.427, 8.439, 11.309], [0.171, 3.384, 2.375], [2.433, 7.357, 6.037], [13.812, 1.108, 5.879], [11.782, 12.893, 8.062], [0.272, 10.204, 7.024], [12.087, 3.41, 6.124], [4.155, 13.63, 2.11], [2.077, 10.843, 9.238], [9.187, 4.54, 0.631], [0.646, 4.629, 11.964], [8.535, 0.281, 6.352], [10.237, 8.42, 9.409], [0.097, 6.66, 7.851], [6.142, 11.164, 7.376], [3.133, 12.527, 5.557], [2.686, 8.862, 3.168], [10.743, 6.836, 13.124], [8.7, 8.605, 4.179]], "Se": [[12.927, 6.468, 0.688], [1.584, 1.101, 10.108], [6.531, 11.607, 0.338], [10.729, 13.638, 13.147], [4.865, 10.128, 3.978], [5.036, 1.537, 10.755], [2.848, 0.781, 3.953], [11.759, 13.708, 5.595], [12.08, 1.624, 10.183], [13.944, 12.056, 11.003], [5.2, 4.161, 5.211], [3.356, 4.378, 11.372], [5.531, 12.177, 9.692], [1.866, 3.329, 6.479], [9.126, 12.449, 7.88], [11.582, 1.323, 2.249], [7.685, 0.649, 1.121], [5.486, 6.526, 2.881], [4.627, 6.188, 8.502], [7.076, 8.87, 8.233], [10.914, 11.979, 2.47], [5.981, 3.996, 13.515], [9.05, 4.409, 4.608], [13.549, 10.468, 0.231], [8.799, 6.524, 10.793], [2.083, 8.244, 11.035], [11.833, 4.699, 11.814], [7.787, 3.793, 7.979], [3.669, 10.157, 7.135], [0.02, 1.021, 13.587], [12.001, 10.3, 7.676], [6.001, 0.486, 7.105], [9.993, 8.85, 0.786], [3.059, 12.724, 12.295], [8.785, 10.816, 11.465], [3.817, 1.305, 0.382], [12.747, 8.66, 3.594], [5.017, 9.586, 11.465], [3.735, 6.959, 14.14], [7.329, 7.881, 13.549], [7.854, 13.012, 4.337], [8.704, 2.31, 11.705], [2.023, 12.222, 1.433], [2.404, 4.619, 2.761]]}}, "run_times": ["melt and quench on a learned NEP in LAMMPS, and an anneal on PET-MAD-S 1.6, 6 runs (100 atoms): 958 to 1,286 s each on 4 vCPUs (AMD EPYC).", "r²SCAN+rVV10 relaxation in VASP, 6 runs (100 atoms): 421 to 1,920 s each on 16 vCPUs (AMD EPYC, Intel Xeon).", "r²SCAN response to a field in VASP, 3 runs (100 atoms): 2,240 to 2,737 s each on 16 vCPUs (AMD EPYC).", "r²SCAN+rVV10 force constants in VASP, 3 runs (100 atoms): 397 to 883 s each on 16 vCPUs (AMD EPYC, Intel Xeon).", "r²SCAN+rVV10 elastic constants in VASP, 6 runs (100 atoms): 606 to 1,322 s each on 16 vCPUs (AMD EPYC, Intel Xeon).", "HSE06 levels in VASP, 4 runs (100 atoms): 214 to 328 s each on 16 vCPUs (AMD EPYC).", "r²SCAN optical spectrum in VASP, 4 runs (100 atoms): 341 to 682 s each on 16 vCPUs (AMD EPYC, Intel Xeon).", "r²SCAN response to a field in VASP, with no result: 152 s on 16 vCPUs (AMD EPYC)."]}